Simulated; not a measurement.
{"formula": "Sr2MnTaO6", "space_group": "P2_1/c", "property": "refractive index and optical absorption", "method": {"name": "r²SCAN+U by independent particles, moved to HSE06's gap, without excitons, local fields, phonons or spin–orbit coupling", "program": "dft", "known_error": "We have no test on magnets, and in our tests on 54 other crystals with direct gaps over 1.2 eV, it missed the refractive index measured below the gap by 3% on average."}, "notes": ["The onsets share the error of HSE06's gap. In our tests on 44 magnetic insulators of 3d metals, HSE06 missed the measured gap, mostly an edge of absorption, by 0.7 eV on average, and was usually too wide.", "The remaining notes are on the crystal's structure and ground state.", "In our tests on oxides, the gap in r²SCAN with a U missed measured ones by 0.5 eV on average, and was about as often too wide as too narrow.", "r²SCAN+U can choose the wrong magnetic order, or give one to a crystal that really has none."], "caution": "Some of these results are doubtful; see the notes after them.", "structure": {"cell": {"a": 5.486, "b": 5.477, "c": 9.963, "beta": 123.06}, "sites": [["Sr", "4e", 0.2449, 0.0116, 0.7494], ["Mn", "2a", 0, 0, 0], ["Ta", "2d", 0.5, 0, 0.5], ["O", "4e", 0.1988, 0.2269, 0.4795], ["O", "4e", 0.2524, 0.7192, 0.4793], ["O", "4e", 0.3064, 0.0034, 0.2657]], "relaxed_in": "r²SCAN+U (U = 1.7 eV on Mn)", "starting_structure": "a calculated one from the Open Quantum Materials Database"}, "values": {"refractive_index_at_long_wavelengths": 2.07, "electronic_permittivity": 4.28, "refractive_index_at_589_nm": 2.13, "refractive_index_at_589_nm_by_polarisation": {"nearly perpendicular to the ab plane": 2.03, "at 6° from b": 2.18, "at 8° from a": 2.18}, "birefringence_at_long_wavelengths": 0.125, "birefringence_at_589_nm": 0.159, "abbe_number": null, "onset_of_direct_absorption_at_1_per_μm_eV": 2.91, "onset_above_band_gap_eV": 0.44, "onset_of_direct_absorption_at_10_per_μm_eV": 4.51, "direct_absorption_at_589_nm_per_μm": 0, "efficiency_of_an_ideal_solar_cell_0.5_μm_thick_by_direct_absorption_percent": 4.7}, "ground_state": {"method": "r²SCAN+U", "program": "dft", "energy_above_hull_meV_per_atom": 0, "magnetic_order": "antiferromagnetic"}, "notes_on_the_results": {"notes": ["Every transition is moved up by 1.55 eV, which makes the least direct gap 2.80 eV, as in HSE06. The band gap in HSE06 is 2.47 eV, and without phonons nothing is absorbed between the two.", "The transition across r²SCAN+U's least direct gap is forbidden or nearly so: its Kane energy 2|p|²/m is under 0.01 eV. The first transition at that point whose mean Kane energy is 1 eV or more lies 1.63 eV higher.", "Some polarisation reaches 1 per μm at 2.88 eV, and at 4.73 eV all of them do, a spread of 1.85 eV. The first polarisation lies at 16° from a and the last nearly perpendicular to the ab plane, 83° apart.", "Up to 10 eV, the mean ε₂, smoothed, has peaks of 0.60 at 3.4 eV, 1.3 at 5.0 eV and 6.3 at 7.7 eV.", "The mean index rises by 0.0566 from 656 to 486 nm, for an Abbe number of 20.0, which doesn't count, since with phonons the crystal would absorb some of that light across its indirect gap.", "Sunlight (AM1.5G) offers 6.6 mA/cm² above the band gap of 2.47 eV, of which a film 500 nm thick on a mirror, with no reflection at its front, absorbs 2.4 by direct transitions. With only the radiative loss of a perfect absorber with that gap, a film's efficiency would be 4.7%. With so indirect a gap a real film also absorbs with a phonon's help, as silicon does, and could be far more efficient. That is as uncertain as the absorption near the edge.", "The shift exceeds the gap that it corrects, so the strength of the absorption near the edge is uncertain. Where that absorption is strong, the index is uncertain too, even at long wavelengths. In a magnet one shift for all transitions is crude, and those within an ion's own shell, which colour many such crystals, are missing.", "The remaining notes are on the crystal's structure and ground state.", "In rougher runs, whose k-points may differ, another magnetic order has nearly the lowest one's energy, and a gap in r²SCAN+U that is about 0.8 eV wider."]}, "run_times": {"this_property": ["HSE06 single point with band energies (40 atoms, 18 k-points, bands at 3 k-points, spin-polarised): 53 s on 32 vCPUs (AMD EPYC).", "r²SCAN+U single point with independent-particle optics, 2 runs (40 atoms, 96 k-points, spin-polarised): 1.7 min (1 k-point for the optics, 130 empty bands) and 2.0 h (192 empty bands) on 16 vCPUs (AMD EPYC).", "Together these used 33 vCPU-hours."]}}